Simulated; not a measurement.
{"formula": "Na2CeGeTe4", "space_group": "P2/m", "property": "Bader charges", "method": {"name": "r²SCAN+rVV10, with Bader's analysis of the density", "program": "our DFT code", "known_error": "In our tests on over 100 crystals, our DFT code's and VASP's mean charges of an element differed by 0.01 e in the median, and by about 0.3 e at most, in perchlorates, where our DFT code's match a calculation with all the electrons."}, "notes": ["Sites are numbered by element in the order of the structure's list, and are given only where an element's atoms differ by 0.05 e or more.", "A Bader charge is not an oxidation state: in a salt it's usually smaller, and in an alloy it also counts how the atoms share the space.", "Our own script averages the atoms' charges, and gives any maximum of the density on a bond between two like atoms of a non-metal or metalloid to those atoms.", "The values leave out spin–orbit coupling.", "The remaining notes are on the crystal's structure and ground state.", "r²SCAN leaves the 4f electron of trivalent Ce at the Fermi level, which can make an insulator a metal. A partly filled 4f shell has several states in r²SCAN, and a calculation can end in one that is up to 0.1 eV per atom above the lowest."], "caution": "The crystal's structure or ground state is in some doubt; see the notes after the results.", "values": {"mean_charges_e": {"Na": 0.85, "Ce": 1.68, "Ge": 0.55, "Te": -0.98}, "charges_of_unlike_sites_e": {"Te1": -1.03, "Te2": -0.93}, "mean_basin_volumes_Å3": {"Na": 10.2, "Ce": 21.2, "Ge": 20.4, "Te": 46.0}}, "structure": {"cell": {"a": 7.656, "b": 4.414, "c": 7.688, "beta": 108.82}, "sites": [["Na", "1a", 0, 0, 0], ["Na", "1e", 0.5, 0.5, 0], ["Ce", "1f", 0, 0.5, 0.5], ["Ge", "1g", 0.5, 0, 0.5], ["Te", "2m", 0.2514, 0, 0.7322], ["Te", "2n", 0.2615, 0.5, 0.2745]], "relaxed_in": "r²SCAN+rVV10", "starting_structure": "a calculated one from the Alexandria database"}, "ground_state": {"method": "r²SCAN+rVV10", "program": "our DFT code", "energy_above_hull_meV_per_atom": 83, "magnetic_order": "none"}, "notes_on_the_results": {"notes": ["The remaining notes are on the crystal's structure and ground state.", "In r²SCAN+rVV10, a gap as narrow as this crystal's is often half the real one, or less.", "Its Ce comes out tetravalent, with no moment, which is doubtful in a compound without N, O, F or Cl: in our tests Ce was trivalent in all 30 such compounds that had a gap and a measured structure, though most of their formulas ask for that. So the real crystal, if it exists, may have moments on Ce, and then a narrower gap or none, whatever the method's usual error."]}, "run_times": {"this_property": ["Our DFT code, r²SCAN+rVV10 single point with Bader charges (8 atoms, 144 k-points): 88 s on 4 vCPUs (Intel Xeon)."]}}